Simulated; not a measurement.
{"formula": "LiLa4CuO8", "space_group": "Cmmm", "property": "dielectric response", "method": {"name": "r²SCAN perturbation theory, at 0 K", "program": "dft", "known_error": "In our tests against measurements, in r²SCAN, electronic permittivities over 5, in transition metals' compounds, were typically 16% too high (12 crystals), and static ones over 40 were from 6 to 130% too high, the largest worst (8, mostly measured at room temperature)."}, "notes": ["In our tests on crystals that have gaps under 1.5 eV and no Pb or Bi, the electronic permittivity was up to 40% off.", "Our six compounds of Cu had electronic permittivities 15 to 38% too high.", "The indices and the reflectance, at normal incidence, hold well below the gap and above the vibrations, and the polarisability is by Clausius and Mossotti's relation. A single permittivity is a mean over directions, and the single index and the reflectance follow from the mean electronic permittivity. The principal indices are listed lowest first, and the birefringence is their spread.", "Tensors have x along a and y in the plane of a and b, and a Born tensor is that of the atom at its site's listed position, with a row for each direction of the field. An element's sites are numbered in the structure's order.", "The listed frequencies are harmonic, at Γ and transverse, with each degenerate set given once. Stability away from Γ wasn't calculated.", "The remaining notes are on the crystal's structure and ground state.", "In our tests on oxides and fluorides of Cu or Ag that is beyond divalent, the gap in r²SCAN was typically 45 to 65% narrower than HSE06's, which may itself be too wide."], "caution": "Some of these results are doubtful; see the notes after them.", "values": {"static_permittivity": 40.6, "electronic_permittivity": 5.17, "ionic_permittivity": 35.4, "refractive_index": 2.27, "principal_refractive_indices": [2.231, 2.291, 2.298], "birefringence": 0.068, "reflectance_below_the_gap": 0.151, "electronic_polarisability_Å3_per_formula_unit": 25.4, "static_permittivity_tensor": [[45.3, 0, 0], [0, 31.6, 0], [0, 0, 44.8]], "electronic_permittivity_tensor": [[5.25, 0, 0], [0, 4.98, 0], [0, 0, 5.28]], "born_charges_e": [{"site": "Li", "mean": 1.44, "tensor": [[1.65, 0, 0], [0, 1.01, 0], [0, 0, 1.65]]}, {"site": "La1", "mean": 4.13, "tensor": [[3.46, 0, 0], [0, 4.64, 0], [0, 0, 4.29]]}, {"site": "La2", "mean": 4.13, "tensor": [[4.22, 0, 0], [0, 4.77, 0], [0, 0, 3.4]]}, {"site": "Cu", "mean": 1.5, "tensor": [[1.55, 0, 0], [0, 1.38, 0], [0, 0, 1.56]]}, {"site": "O1", "mean": -2.72, "tensor": [[-2.74, 0, 0], [0, -2.75, 0], [0, 0, -2.68]]}, {"site": "O2", "mean": -2.67, "tensor": [[-2.38, 0, 0], [0, -3.18, 0], [0, 0, -2.46]]}, {"site": "O3", "mean": -2.17, "tensor": [[-2.08, 0, -0.15], [0, -2.34, 0], [-0.18, 0, -2.08]]}], "infrared_active_frequencies_cm-1": [86, 117, 121, 123, 128, 167, 177, 185, 199, 200, 284, 307, 398, 419, 421, 509, 517, 519, 697, 699], "permittivity_that_each_adds": [0.41, 6.66, 12.0, 0.27, 5.83, 5.64, 0.2, 0.31, 0.2, 0.21, 2.62, 0.01, 0.01, 0.28, 0.27, 0.03, 0.09, 0.09, 0.12, 0.11], "other_optical_frequencies_cm-1": [26, 85, 87, 115, 152, 155, 166, 228, 232, 236, 242, 262, 274, 317, 352, 417, 515, 554, 701], "highest_polar_longitudinal_frequency_cm-1": 733}, "measured": ["Measured on La2Li0.5Cu0.5O4 (alloy, I4/mmm): highest zone-centre phonon 710 cm⁻¹ (infrared transmission of powder in KBr)."], "structure": {"cell": {"a": 5.267, "b": 13.195, "c": 5.259}, "sites": [["Li", "2a", 0, 0, 0], ["La", "4i", 0, 0.3609, 0], ["La", "4j", 0, 0.1377, 0.5], ["Cu", "2c", 0.5, 0, 0.5], ["O", "4i", 0, 0.1785, 0], ["O", "4j", 0, 0.3149, 0.5], ["O", "8o", 0.2578, 0, 0.2561]], "relaxed_in": "r²SCAN", "starting_structure": "a measured one from the Crystallography Open Database"}, "ground_state": {"method": "r²SCAN", "program": "dft", "energy_above_hull_meV_per_atom": 0, "magnetic_order": "none"}, "notes_on_the_results": {"notes": ["The k-mesh may be coarse for the vibrations. It wasn't refined further, since a small error in their forces would change the static permittivity by under 4%.", "The least direct gap is only 1.27 eV in r²SCAN, whose gaps are usually too narrow, so the electronic permittivity and the figures that grow with it may be too large. In our tests r²SCAN's ε∞ was 7% above measurement in GaAs, but 29% in Cu₂O, whose band edge has d states.", "Of the 35.4 that the ions add to the mean permittivity, 12.0 comes from the vibration at 121 cm⁻¹ (kinetic energy 79% O and 19% La), 6.66 from that at 117 cm⁻¹ (53% O and 47% La) and 5.83 from that at 128 cm⁻¹ (53% La and 44% O). The lowest vibration that adds 0.1 or more is at 86 cm⁻¹ (56% O and 43% La), and adds 0.41. The polar vibrations' mean frequency, weighted by what each adds and taken over inverse squares, is 133 cm⁻¹.", "The lowest optical vibration's kinetic energy is 76% O and 24% La, and the highest one's 100% O.", "The lowest vibration at Γ, at 26 cm⁻¹, is too near zero to tell whether the crystal would distort.", "The structure's symmetry forbids piezoelectricity.", "The remaining notes are on the crystal's structure and ground state.", "Learned potentials relaxed some other structures of this formula and put them higher, and DFT didn't calculate them, so one may still be lower."]}, "run_times": {"this_property": ["r²SCAN DFPT Γ-point phonons, permittivity and Born charges with their ground state (14 atoms, 120 k-points, further k-points of its own for the field's response): 3.8 min on 4 vCPUs (Intel Xeon 6975P-C)."]}}